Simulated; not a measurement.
{"formula": "Ce4Pa3UN8", "space_group": "R-3m", "property": "Bader charges", "method": {"name": "r²SCAN, with Bader's analysis of the density", "program": "our DFT code", "known_error": "In our tests on over 100 crystals, our DFT code's and VASP's mean charges of an element differed by 0.01 e in the median, and by about 0.3 e at most, in perchlorates, where our DFT code's match a calculation with all the electrons."}, "notes": ["Sites are numbered by element in the order of the structure's list, and are given only where an element's atoms differ by 0.05 e or more.", "A Bader charge is not an oxidation state: in a salt it's usually smaller, and in an alloy it also counts how the atoms share the space.", "Our own script averages the atoms' charges, and gives any maximum of the density on a bond between two like atoms of a non-metal or metalloid to those atoms.", "Electrons between the atoms, as in an electride, count as an atom's unless the density has a maximum there.", "The values leave out spin–orbit coupling.", "The remaining notes are on the crystal's structure and ground state.", "Few compounds of Pa have been made, so a missing competing phase is likelier than usual.", "r²SCAN leaves the 4f electron of trivalent Ce at the Fermi level, which can make an insulator a metal. A partly filled 4f shell has several states in r²SCAN, and a calculation can end in one that is up to 0.1 eV per atom above the lowest.", "A partly filled 5f shell has several states in r²SCAN, and a calculation can end in one that is up to 0.1 eV per atom above the lowest, with another gap and another ranking of the magnetic orders. In our tests, r²SCAN's volumes for metals with moments on uranium ran from 4% too small to 7% too large. In our tests against measurement, r²SCAN bound U₂N₃ too strongly, by 0.12 to 0.15 eV per atom, though it had UN's formation energy right.", "DFT can miss strong correlation in the 5f bands of protactinium and uranium, so the real states at the Fermi level may be quite different.", "r²SCAN can give a metal moments that are too large, or that the real one lacks, and can choose the wrong order."], "caution": "The crystal's structure or ground state is in some doubt; see the notes after the results.", "values": {"mean_charges_e": {"Ce": 1.43, "Pa": 2.11, "U": 2.03, "N": -1.76}, "charges_of_unlike_sites_e": {"Ce1": 1.38, "Ce2": 1.45}, "mean_basin_volumes_Å3": {"Ce": 19.4, "Pa": 17.9, "U": 17.2, "N": 12.8}}, "structure": {"cell": {"a": 7.087, "c": 17.309}, "sites": [["Ce", "3a", 0, 0, 0], ["Ce", "9e", 0.5, 0, 0], ["Pa", "9d", 0.5, 0, 0.5], ["U", "3b", 0, 0, 0.5], ["N", "6c", 0, 0, 0.2397], ["N", "18h", 0.164, 0.836, 0.5719]], "relaxed_in": "r²SCAN", "starting_structure": "a calculated one from the Alexandria database"}, "ground_state": {"method": "r²SCAN", "program": "our DFT code", "energy_above_hull_meV_per_atom": 3, "magnetic_order": "ferrimagnetic"}, "notes_on_the_results": {"notes": ["The remaining notes are on the crystal's structure and ground state.", "The ground state's moments on uranium are the spins alone, without the orbital moments that spin–orbit coupling brings. The real moments on uranium, and their order, may be quite different, and in many such metals they vanish."]}, "run_times": {"this_property": ["Our DFT code, r²SCAN single point with Bader charges (16 atoms, 1,024 k-points, spin-polarised): 5.7 min on 16 vCPUs (Intel Xeon)."]}}